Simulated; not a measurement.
{"formula": "VNi3Zn2", "space_group": "P4/mmm", "property": "plasma frequency and Fermi velocity", "method": {"name": "r²SCAN", "program": "The DFT code and BoltzTraP2 26.3.1", "known_error": "In our tests on 28 metals, its plasma frequencies missed the measured ones by 13% in the median and were mostly too high, most of all in the magnets Fe and FeSn, at 1.7 and 2.6 times the measured."}, "notes": ["BoltzTraP2 interpolated the bands from 670 irreducible k-points. The sums over the Fermi surface are at 300 K, without spin–orbit coupling. The plasma frequency is Drude's, unscreened. All electrons are taken to have one mean free path λ, which isn't calculated. Correlations that make electrons heavier are left out."], "structure": {"cell": {"a": 2.59, "c": 10.359}, "sites": [["V", "1a", 0, 0, 0], ["Ni", "1d", 0.5, 0.5, 0.5], ["Ni", "2h", 0.5, 0.5, 0.1685], ["Zn", "2g", 0, 0, 0.3363]], "relaxed_in": "r²SCAN", "starting_structure": "a calculated one from the Alexandria database"}, "values": {"plasma_frequency_eV": 5.08, "rms_fermi_velocity_1e5_m_per_s": 4.42, "resistivity_times_mean_free_path_1e-16_ohm_m2": 9.22, "lowest_plasma_frequency_eV": 5.02, "highest_plasma_frequency_eV": 5.2, "resistivity_times_mean_free_path_along_best_axis_1e-16_ohm_m2": 8.96, "resistivity_times_mean_free_path_along_worst_axis_1e-16_ohm_m2": 9.79}, "ground_state": {"method": "r²SCAN", "program": "dft", "energy_above_hull_meV_per_atom": 12, "magnetic_order": "none"}, "notes_on_the_results": {"notes": ["The plasma frequency is 5.02 eV in the ab plane and 5.20 along c, with a root mean square of 5.08. On their own k-mesh, these sums have 0.59 states per eV and atom at the Fermi level.", "The resistivity times λ is 8.96 × 10⁻¹⁶ Ω m² in the ab plane and 9.79 along c, with a harmonic mean of 9.22."]}, "run_times": {"this_property": ["r²SCAN single point with band energies, 4 runs (6 atoms, 676 k-points): from 13 s (bands at 110 k-points) to 26 s (bands at 320 k-points) on 4 vCPUs (AMD EPYC), summing to 80 s.", "r²SCAN single point with band energies (6 atoms, 676 k-points, bands at 670 k-points): 8 s on 16 vCPUs (AMD EPYC).", "BoltzTraP2, band interpolation and Boltzmann transport, 3 runs (6 atoms, 10 bands): from 7 s (110 irreducible k-points) to 11 s (670 irreducible k-points) on 4 vCPUs (AMD EPYC), summing to 26 s.", "Together these used 9.2 vCPU-minutes."]}}